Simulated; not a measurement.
{"formula": "MnAuZn4", "space_group": "P6/mmm", "property": "electric field gradients and quadrupole couplings", "method": {"name": "r²SCAN", "program": "dft", "known_error": "These runs use the DFT code's usual PAW data, as the ground state did."}, "notes": ["The gradients are for atoms at rest. Vzz is the tensor's principal value of largest size. A coupling is the size of eQVzz/h, for the isotope's tabulated quadrupole moment Q (Stone, IAEA, INDC(NDS)-0833, 2021).", "Spin–orbit coupling is left out, which can move the gradients at and beside Au. In our tests it moved some heavy elements' by next to nothing, and Bi's in Bi₂Se₃ by over half.", "The gradients are those of the magnetic state, whose order, uneven filling of the orbitals or slight distortion can give a site a gradient or an asymmetry that the structure's symmetry forbids. Where it makes a site's atoms differ, the largest is given. An NQR line leaves out the hyperfine field of that order, which would split it.", "The remaining notes are on the crystal's structure and ground state.", "r²SCAN can give a metal moments that are too large, or that the real one lacks, and can choose the wrong order."], "caution": "Some of these results are doubtful; see the notes after them.", "structure": {"cell": {"a": 4.325, "c": 5.419}, "sites": [["Mn", "1a", 0, 0, 0], ["Au", "1b", 0, 0, 0.5], ["Zn", "4h", "1/3", "2/3", 0.2431]], "relaxed_in": "r²SCAN", "starting_structure": "a calculated one from the Alexandria database"}, "values": {"sites": {"Mn": {"Vzz_1e21_V_per_m2": -3.28, "asymmetry": 0.0, "isotope": "55Mn", "quadrupole_coupling_size_MHz": 26.2, "highest_NQR_line_MHz": 7.86}, "Au": {"Vzz_1e21_V_per_m2": -10.2, "asymmetry": 0.0, "Vzz_axis": "along c (towards a neighbouring Mn)", "isotope": "197Au", "quadrupole_coupling_size_MHz": 136, "highest_NQR_line_MHz": 67.8}, "Zn": {"Vzz_1e21_V_per_m2": 3.33, "asymmetry": 0.0, "isotope": "67Zn", "quadrupole_coupling_size_MHz": 9.84, "highest_NQR_line_MHz": 2.95}}}, "ground_state": {"method": "r²SCAN", "program": "dft", "energy_above_hull_meV_per_atom": 36, "magnetic_order": "antiferromagnetic", "kind_of_order_is_decided_in_this_method": false}, "notes_on_the_results": {"notes": ["By Löwdin's projections in the DFT code, Au's d orbitals hold 9.73 electrons, and dxy + dx²−y² − (dxz + dyz)/2 − dz² is +0.04, with z along the axis of Vzz. These counts move charge from anions to cations, so they compare only between sites with like neighbours, and to about 0.03 electron. A positive imbalance makes Vzz more positive, but uneven p orbitals, which aren't counted, often outweigh it.", "The gradient at Au is less sure than the known error says. Those of linear gold(I) were 11 to 38% too small, and those of square-planar gold(III) up to 1.9 mm/s off, most of all where the measured one is near zero.", "At Mn and Zn, a coarser mesh of k-points may change the gradient by up to a quarter, or by 0.04 × 10²¹ V/m² where it is small.", "The remaining notes are on the crystal's structure and ground state.", "The magnetic order is undecided, since the lowest states are too close to rank with confidence."]}, "run_times": {"this_property": ["r²SCAN single point with electric field gradients (12 atoms, 1,350 k-points, spin-polarised): 8.8 min on 4 vCPUs (Intel Xeon).", "r²SCAN single point with electric field gradients on a coarser k-mesh as a check (12 atoms, 720 k-points, spin-polarised): 2.6 min on 4 vCPUs (Intel Xeon).", "r²SCAN single point (12 atoms, 720 k-points, spin-polarised): 15 s on 16 vCPUs (AMD EPYC).", "Together these used 50 vCPU-minutes."]}}